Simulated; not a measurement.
{"formula": "Sr2PdAu3Zn4", "space_group": "P-4m2", "property": "relaxed structure and formation energy", "method": {"name": "r²SCAN", "program": "dft", "known_error": "On alloys and other crystals with few anions or none in our tests, it missed measured formation enthalpies by 0.05 eV per atom and volumes by 1.5% on average. Its competing phases and elements may have used any of our builds. Put on one zero, their energies agreed within 0.13 meV per atom in nine of ten, but about one magnetic run in fifty ended in another state."}, "notes": ["A learned potential took the relaxation's first steps, and DFT finished it. No distortion of lower symmetry was looked for, except any that an order of spins or orbitals brings, so the crystal may be unstable against one.", "The values with spin–orbit coupling rest on a further run, with no atom moved. All the others leave it out.", "The hull is built from a list of measured and predicted phases of these elements, in the same method. Most of those were relaxed by a learned potential and then loosely by DFT, which in a few left the potential's cell as it was.", "In our tests the cohesive energies of 22 transition metals missed by 0.4 eV per atom on average, and a compound carries its elements' errors in proportion.", "The states at the Fermi level are averaged over about 0.1 eV.", "A label such as Au1 counts that element's sites, in the structure's order.", "Our list of phases has no other structure of this formula, so none was compared."], "structure": {"cell": {"a": 4.513, "c": 10.221}, "sites": [["Sr", "2g", 0, 0.5, 0.2435], ["Pd", "1a", 0, 0, 0], ["Au", "1b", 0.5, 0.5, 0], ["Au", "2g", 0, 0.5, 0.6296], ["Zn", "1c", 0.5, 0.5, 0.5], ["Zn", "1d", 0, 0, 0.5], ["Zn", "2g", 0, 0.5, 0.8802]], "relaxed_in": "r²SCAN", "before_relaxation": {"source": "a calculated one from the Alexandria database", "space_group": "P-4m2", "cell": {"a": 4.52, "c": 10.553}, "sites": [["Sr", "2g", 0, 0.5, 0.2414], ["Pd", "1a", 0, 0, 0], ["Au", "1b", 0.5, 0.5, 0], ["Au", "2g", 0, 0.5, 0.6336], ["Zn", "1c", 0.5, 0.5, 0.5], ["Zn", "1d", 0, 0, 0.5], ["Zn", "2g", 0, 0.5, 0.8785]]}}, "values": {"formation_energy_eV_per_atom": -0.564, "energy_above_hull_meV_per_atom": 24, "cohesive_energy_eV_per_atom": 2.95, "band_gap_eV": 0.0, "states_at_fermi_level_per_eV_per_atom": 0.42, "unenhanced_sommerfeld_coefficient_mJ_per_K2_per_mol_of_atoms": 0.99, "density_g_per_cm3": 9.05, "volume_Å3_per_atom": 20.82, "magnetic_order": "none", "formation_energy_with_spin_orbit_eV_per_atom": -0.573, "band_gap_with_spin_orbit_eV": 0.0, "states_at_fermi_level_with_spin_orbit_per_eV_per_atom": 0.42, "dimensions_of_bonding": 3, "is_polar": false, "nearest_neighbours_Å": {"Au–Zn": 2.56, "Pd–Zn": 2.57, "Sr–Pd": 3.36}, "neighbours": {"Sr": "2 Pd at 3.36 Å, 6 Au (2 at 3.36 and 4 at 3.44 Å) and 8 Zn (4 at 3.43 and 4 at 3.46 Å)", "Pd": "4 Zn at 2.57 Å, 4 Au at 3.19 Å and 4 Sr at 3.36 Å", "Au1": "4 Zn at 2.57 Å, 4 Pd at 3.19 Å and 4 Sr at 3.36 Å", "Au2": "5 Zn (1 at 2.56 and 4 at 2.62 Å) and 4 Sr at 3.44 Å", "Zn1 and Zn2": "4 Au at 2.62 Å, 4 Zn at 3.19 Å and 4 Sr at 3.46 Å", "Zn3": "3 Au (1 at 2.56 and 2 at 2.57 Å), 2 Pd at 2.57 Å and 4 Sr at 3.43 Å"}, "lowest_mixture_of_other_formulas": [{"formula": "Sr3Au4Zn4", "space_group": "Immm", "share_of_atoms": 0.55, "formation_energy_eV_per_atom": -0.598, "structure_is_from": "OQMD"}, {"formula": "SrAu2Zn2", "space_group": "I4/mmm", "share_of_atoms": 0.25, "formation_energy_eV_per_atom": -0.558, "structure_is_from": "OQMD"}, {"formula": "PdZn", "space_group": "P4/mmm", "share_of_atoms": 0.2, "formation_energy_eV_per_atom": -0.596, "structure_is_from": "the Materials Project"}], "energy_above_that_mixture_meV_per_atom": 24}, "notes_on_the_results": {"notes": ["The formation energy is relative to fcc Sr (ferromagnetic in r²SCAN, unlike the real metal; the moments lower that metal by about 8 meV per Sr atom), fcc Pd (ferromagnetic in r²SCAN, unlike the real metal; the moments lower that metal by about 10 meV per Pd atom), fcc Au and hcp Zn.", "No lower state came from starting with parallel spins."]}, "run_times": {"relaxation_and_ground_state": ["The learned potential PET-MAD, first guess at the structure, which DFT may not use (10 atoms): 11 s on 4 vCPUs (Intel Xeon).", "r²SCAN single point, 5 runs (10 atoms): from 15 s (192 k-points, light settings) to 31 s (432 k-points) on 4 vCPUs (AMD EPYC), summing to 1.9 min.", "r²SCAN relaxation (10 atoms, 196 k-points, 6 steps): 16 s on 16 vCPUs (AMD EPYC).", "r²SCAN single point with band energies (10 atoms, 216 k-points, bands at 121 k-points): 19 s on 16 vCPUs (AMD EPYC).", "r²SCAN single point with density of states (10 atoms, 147 k-points, 1,176-point k-mesh for the density of states): 14 s on 16 vCPUs (AMD EPYC).", "r²SCAN+SOC single point with density of states (10 atoms, 147 k-points, 1,176-point k-mesh for the density of states): 46 s on 16 vCPUs (AMD EPYC).", "Together these used 34 vCPU-minutes."]}}